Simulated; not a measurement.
{"formula": "Zr2I3Br3", "space_group": "P-62m", "property": "relaxed structure and formation energy", "method": {"name": "r²SCAN+rVV10", "program": "our DFT code", "known_error": "On crystals of molecules or chains in our tests, it missed measured formation enthalpies by 0.07 eV per atom and volumes by 3% on average. Its competing phases and elements may have used any of our builds. Put on one zero, their energies agreed within 0.13 meV per atom in nine of ten, but about one magnetic run in fifty ended in another state."}, "notes": ["A learned potential took the relaxation's first steps, and DFT finished it. No distortion of lower symmetry was looked for, except any that an order of spins or orbitals brings, so the crystal may be unstable against one.", "The values with spin–orbit coupling rest on a further run, with no atom moved. All the others leave it out. In our tests on six compounds, our DFT code and VASP differed by 0.01 eV per atom on average in the coupling's effect on the formation energy.", "The hull is built from a list of measured and predicted phases of these elements, in the same method. Most of those were relaxed by a learned potential and then loosely by DFT, which in a few left the potential's cell as it was.", "In our tests the cohesive energies of 22 transition metals missed by 0.4 eV per atom on average, and a compound carries its elements' errors in proportion.", "Our list of phases has no other structure of this formula, so none was compared."], "caution": "Some of these results are doubtful; see the notes after them.", "structure": {"cell": {"a": 7.131, "c": 6.423}, "sites": [["Zr", "2e", 0, 0, 0.2672], ["I", "3f", 0.3327, 0, 0], ["Br", "3g", 0.6873, 0, 0.5]], "relaxed_in": "r²SCAN+rVV10", "before_relaxation": {"source": "a calculated one from the Open Quantum Materials Database", "space_group": "P-62m", "cell": {"a": 7.428, "c": 6.407}, "sites": [["Zr", "2e", 0, 0, 0.25], ["I", "3f", 0.327, 0, 0], ["Br", "3g", 0.7026, 0, 0.5]]}}, "values": {"formation_energy_eV_per_atom": -1.34, "energy_above_hull_meV_per_atom": 9, "cohesive_energy_eV_per_atom": 3.94, "band_gap_eV": 0.29, "gap_is_direct": false, "least_direct_gap_eV": 0.51, "density_g_per_cm3": 4.71, "volume_Å3_per_atom": 35.36, "magnetic_order": "none", "formation_energy_with_spin_orbit_eV_per_atom": -1.33, "band_gap_with_spin_orbit_eV": 0.28, "least_direct_gap_with_spin_orbit_eV": 0.48, "dimensions_of_bonding": 1, "is_polar": false, "nearest_neighbours_Å": {"Zr–Br": 2.68, "Zr–I": 2.93}, "neighbours": {"Zr": "3 Br at 2.68 Å, 3 I at 2.93 Å and 2 Zr at 2.99 and 3.43 Å [ZrBr₃I₃ octahedron]", "I": "2 Zr at 2.93 Å (72° apart)", "Br": "2 Zr at 2.68 Å (68° apart)"}, "lowest_mixture_of_other_formulas": [{"formula": "ZrBr3", "space_group": "Pmmn", "share_of_atoms": 0.5, "formation_energy_eV_per_atom": -1.587}, {"formula": "ZrI3", "space_group": "Pmmn", "share_of_atoms": 0.5, "formation_energy_eV_per_atom": -1.113, "structure_is_from": "the Materials Project"}], "energy_above_that_mixture_meV_per_atom": 9}, "notes_on_the_results": {"notes": ["With a gap as narrow as this crystal's, r²SCAN+rVV10 can put the wrong valley lowest, as it does in Ge.", "Through its 3 I and 3 Br, Zr shares faces with 2 Zr.", "The strongest bonds, judged by their lengths, form chains, and the shortest contact between those is I–Br at 4.09 Å.", "The formation energy is relative to ω-Zr (lower in r²SCAN+rVV10 than its usual form), solid I₂ and solid Br₂.", "No lower state came from starting with parallel or opposed spins.", "The band gap is indirect, from H to M. The least direct gap lies at L.", "Spin–orbit coupling changes the gap by at most a third, and on average narrows the direct gaps by under a third of the least one, so the bands are taken not to be inverted by it.", "In r²SCAN+rVV10, a gap as narrow as this crystal's is often half the real one, or less."]}, "run_times": {"relaxation_and_ground_state": ["The learned potential PET-MAD, first guess at the structure, which DFT may not use (8 atoms): 9 s on 4 vCPUs (AMD EPYC).", "Our DFT code, r²SCAN+rVV10 single point, 10 runs: from 6 s (8 atoms, 96 k-points, light settings) to 17 s (8 atoms, 80 k-points, spin-polarised, light settings) on 4 vCPUs, summing to 1.7 min.", "Our DFT code, r²SCAN+rVV10 single point, 2 runs (16 atoms, spin-polarised, light settings): 9 s (48 k-points) and 11 s (40 k-points) on 16 vCPUs (AMD EPYC).", "Our DFT code, r²SCAN+rVV10 relaxation (8 atoms, 80 k-points, 12 steps): 27 s on 4 vCPUs (AMD EPYC).", "Our DFT code, r²SCAN+rVV10 relaxation (8 atoms, 392 k-points, 8 steps): 12 s on 16 vCPUs (AMD EPYC).", "Our DFT code, r²SCAN+rVV10 single point with band energies (8 atoms, 5×5×5 k-mesh, bands at 70 k-points): 9 s on 16 vCPUs (AMD EPYC).", "Our DFT code, r²SCAN+rVV10 single point with band energies, 2 runs (8 atoms, 5×5×5 k-mesh): 11 s (bands at 34 k-points) and 13 s (bands at 30 k-points) on 4 vCPUs (AMD EPYC).", "Our DFT code, r²SCAN+rVV10+SOC single point with band energies, 2 runs (8 atoms, 4×4×4 k-mesh): 8 s (with a search for the band edges over many further k-points) and 9 s (bands at 10 k-points) on 16 vCPUs (AMD EPYC).", "Together these used 26 vCPU-minutes."]}}